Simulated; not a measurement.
{"fragment": "CO", "formula": "CO", "covered_by": "CO*, 8 in the cell, or 8.5 a nm²", "face": "NiAl(110)", "about": "Part of a network of reactions for the thermal atomic layer deposition of NiAl on itself. The slab was cut from the crystal at rev-vdW-DF2's lattice (a = 2.881 Å), and is 6.2 Å thick, with its lowest 50% of atoms held and Al and Ni outermost. In rev-vdW-DF2 it had the lowest surface energy of 8 endings of 5 low-index faces that aren't polar, each in its smallest cell, at chemical potentials midway between those of the film's equilibria with its two neighbouring solids. In rev-vdW-DF2's tests of this slab with Cl, CO and an adatom, a finer k-mesh than the energies' moved an energy of adsorption by up to 0.02 eV (1.2%), a wider cell (where the site was the same) by 0.01 eV (1.1%), and more held layers by 0.04 eV (2.9%), where the percentages are of those energies' mean size.", "method": "Plane-wave PAW DFT in our DFT code. rev-vdW-DF2 made the structures and vibrations, from starts that learned potentials proposed, and r²SCAN+rVV10, optB88-vdW and RPBE are single points on those structures. optB88-vdW is close kin to rev-vdW-DF2, so their agreement shows little. RPBE has no dispersion, so it binds large fragments too weakly, to the slab and to each other. A star marks what is adsorbed. Energies are electronic, with no zero-point energy unless they say so. PET-MAD ran with D3 dispersion. The slab is Al32Ni32, with its lowest 32 atoms held, in a cell of 0.94 nm² by 25 Å, with a dipole correction. Its k-mesh is 2×2 shifted for structures and 3×3 for energies, which are extrapolated from a Gaussian smearing of 0.2 eV. Each energy had a search for lower electronic states. rev-vdW-DF2's also tested for a magnet, and the other methods have spin only where it found one. In a bond or a structure the slab's atoms are marked (s) and the layer's (l), and z is from the slab's highest atom under the layer alone. Atoms count as bonded within 1.22 times the sum of their covalent radii plus 0.1 Å, and hollows of different stacking aren't told apart. Wavenumbers are with the slab held still, so by the reduced mass the stretch of a bond to one of its atoms is too low, by up to about half where that atom is much the lighter. The layer is held still too, so the stretch of a heavy atom's bond to one of its light atoms can be several times too low. The layer's copies are spectators, and whatever the equation names is added to them. Every structure has that same count, which stay whole on the slab but are arranged anew, and its energy is taken against the layer alone, as its own search arranged it, which needn't be the lowest way. What is added can squeeze the spectators into the rest of a small cell, which can cost more than on a wide face at this coverage. Only a metal atom that is added, bare or in a complex, may bond to spectators, and not if one of its ligands is their like. Any other bond to one counts as another species, and so as another step. Whether such a layer would form, or last at a process's temperature, isn't tested here.", "the_layer_alone_in_rev-vdW-DF2": {"copies_by_their_bonds": {"C to 1 Ni": 8}}, "known_errors": ["Against 9 binding energies of H, O and small molecules on Ru, Rh and Ir, derived from measurements, the mean absolute error was 0.33 eV (29% of the mean size) in rev-vdW-DF2, 0.49 (43%) in r²SCAN+rVV10, 0.33 (29%) in optB88-vdW and 0.29 (25%) in RPBE. In rev-vdW-DF2, all of them were too strong. RPBE's error is mostly that of NH₃ and two alkanes, which it binds too weakly or not at all. In rev-vdW-DF2, 7 differences between them of over 0.2 eV (0.61 on average) were 25% off, and 100% had the right sign. So rev-vdW-DF2 missed our pass mark (0.2 eV and 25%, with differences under 50% off and 85% right in sign). Trends between faces are barely tested. No measured case had a halogen, a precursor or a large ligand, or was on Mo or a compound.", "That check is of clean faces. Among spectators only two values were checked, water's binding among O on Ru and CO's barrier to burning among O on Rh (with 0.44 of a layer, against the measured 0.5), and the mean absolute error was 0.18 eV (20% of the mean size) in rev-vdW-DF2, 0.33 (37%) in r²SCAN+rVV10, 0.18 (21%) in optB88-vdW and 0.27 (30%) in RPBE. These are too few for a pass.", "A lower arrangement may exist. A fragment that is no step's reactant has seldom had such a start.", "Of 161 random states and tops on covered faces, a search twice as long from another seed found one lower by over 0.1 eV for 29 (18%), by 1.12 eV at most, and only a higher one for 25. It found one for 1 of the 2 that had none.", "In 14 random cases with no spin in the narrower cells, VASP's r²SCAN+rVV10 gave the saddles' heights over their two ends within 0.008 eV of this program's on average (1.0% of their mean size), and 0.04 eV at worst."], "search": "The learned potential PET-MAD relaxed 72 starts, and then 32 changes to the lowest. Some were set aside, as one of the slab's atoms left its site (1 start). Another learned potential relaxed the lowest again. DFT relaxed 6 of the proposed structures.", "reaction": "CO(g) → CO*", "its_energy_eV": {"covered": {"rev-vdW-DF2": -0.35, "r²SCAN+rVV10": -0.42, "optB88-vdW": -0.38, "RPBE": 0.28, "range": "0.70 eV, 196% of their mean size (0.07 eV without RPBE)", "signs": "differ, but only by RPBE's"}, "clean": {"rev-vdW-DF2": -1.29, "r²SCAN+rVV10": -1.47, "optB88-vdW": -1.23, "RPBE": -0.92}}, "rise_from_the_clean_face_eV": {"rev-vdW-DF2": 0.93, "r²SCAN+rVV10": 1.04, "optB88-vdW": 0.85, "RPBE": 1.2, "range": "0.35 eV, 35% of their mean size (0.19 eV without RPBE)", "signs": "agree"}, "in_rev-vdW-DF2": {"bonded": "C to 1 Al", "bonded_on_the_clean_face": "C to 1 Ni", "bonds_to_the_slab_Å": {"C1–Al(s)": [2.03]}, "own_bonds_Å": {"C1–O2": 1.15}, "bader_charge_e": -0.35, "bader_charges_e": {"C1": 0.71, "O2": -1.06}, "work_function_eV": {"the_layer_alone": 5.56, "with_it": 5.57}, "to_the_nearest_spectators_Å": ["C1–C(l) 2.93", "C1–C(l) 2.93", "C1–C(l) 2.93"], "structure_Å": "C1 0.00 0.00 2.04; O2 -0.01 -0.01 3.18; Al(s) 0.02 0.02 0.01; C(l) -1.17 2.67 1.70; C(l) -2.90 0.28 1.70; C(l) 1.23 -2.64 1.70"}, "run_times": ["a search for a fragment's layers with the learned potential PET-MAD (104 atoms): 2,151 s on 16 vCPUs (AMD EPYC).", "anneals by molecular dynamics, and relaxations with a learned potential, and not DFT, 2 runs (80 to 82 atoms): 94 to 96 s each on one shared H100.", "relaxations with a learned potential, and not DFT, 3 runs (80 to 82 atoms): 1 to 3 s each on one shared H100.", "rev-vdW-DF2 relaxation of a slab in our DFT code, 14 runs (80 to 82 atoms): 22 to 148 s each on 16 vCPUs (AMD EPYC, Intel Xeon).", "rev-vdW-DF2 single point on a slab in our DFT code, with a search for lower electronic states, 6 runs (80 to 82 atoms): 23 to 725 s each on 16 vCPUs (AMD EPYC, Intel Xeon).", "a search for a fragment's poses with the learned potential PET-MAD (66 atoms): 128 s on 16 vCPUs (AMD EPYC).", "a search for a fragment's poses among spectators with the learned potential PET-MAD (82 atoms): 341 s on 16 vCPUs (Intel Xeon).", "r²SCAN+rVV10 single point on a slab in our DFT code, with a search for lower electronic states, 2 runs (80 to 82 atoms): 107 to 148 s each on 16 vCPUs (AMD EPYC).", "optB88-vdW single point on a slab in our DFT code, with a search for lower electronic states, 2 runs (80 to 82 atoms): 31 to 108 s each on 16 vCPUs (AMD EPYC, Intel Xeon).", "RPBE single point on a slab in our DFT code, with a search for lower electronic states, 2 runs (80 to 82 atoms): 35 to 49 s each on 16 vCPUs (Intel Xeon).", "rev-vdW-DF2 force constants of an adsorbate by finite differences in our DFT code (82 atoms): 211 s on 16 vCPUs (Intel Xeon)."]}